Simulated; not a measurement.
{"formula": "Ca4Al2(CO3)(OH)12·5H2O", "space_group": "P1", "property": "second-order optical susceptibility", "method": {"name": "r²SCAN perturbation theory to third order, for the electrons at low frequency with the ions held, on the structure from r²SCAN+rVV10", "program": "The DFT code, with our own scripts for the figures over directions", "known_error": "In our tests on 17 crystals with gaps over 1.5 eV in r²SCAN, a main entry was typically 15% from the one measured with infrared light and at worst 3 times it, in NaNO₂, and small entries were far rougher."}, "notes": ["The response has local fields but no excitons, and keeps r²SCAN's own gap, which is about 5.3 eV on its k-mesh, though a mesh can miss the band edges.", "d is half of χ⁽²⁾, in Voigt's notation with x along a and y in the plane of a and b. Symmetry, and Kleinman's at low frequency, gives the entries that aren't listed, and all change sign in the inverted crystal.", "A powder's d is Kurtz and Perry's root mean square over orientations, which ignores phase matching. The largest d is a size, without its sign.", "Miller's ratio is the powder's d over the cube of the mean linear susceptibility.", "The groups that contain hydrogen are held in one orientation here. In a real crystal such groups often turn or are disordered, which can average their share of the effect away.", "The remaining notes are on the crystal's structure and ground state.", "The gap in r²SCAN+rVV10 is typically 20 to 30% too narrow, by our tests."], "structure": {"cell": {"a": 5.716, "b": 8.35, "c": 9.65, "alpha": 65.93, "beta": 82.24, "gamma": 81.07}, "sites": [["Ca", "1a", 0, 0, 0], ["Ca", "1a", 0.0386, 0.239, 0.611], ["Ca", "1a", 0.5039, 0.5049, 0.4966], ["Ca", "1a", 0.5454, 0.7385, 0.1036], ["Al", "1a", 0.0262, 0.6182, 0.3017], ["Al", "1a", 0.5173, 0.1233, 0.8056], ["H", "1a", -0.0051, 0.5984, 0.8359], ["H", "1a", 0.0025, 0.6216, 0.5596], ["H", "1a", 0.0545, 0.6339, 0.0329], ["H", "1a", 0.0825, 0.2534, 0.121], ["H", "1a", 0.1911, 0.3427, 0.8411], ["H", "1a", 0.2098, 0.878, 0.2984], ["H", "1a", 0.2428, 0.1244, 0.3372], ["H", "1a", 0.2581, 0.6175, 0.7777], ["H", "1a", 0.312, 0.8334, 0.5721], ["H", "1a", 0.3459, 0.3963, 0.2669], ["H", "1a", 0.361, 0.8599, 0.8031], ["H", "1a", 0.4692, 0.4863, 0.9784], ["H", "1a", 0.5092, 0.1275, 0.2949], ["H", "1a", 0.5431, 0.1322, 0.5371], ["H", "1a", 0.4864, 0.1034, 0.0769], ["H", "1a", 0.5804, 0.7617, 0.6176], ["H", "1a", 0.6811, 0.3903, 0.8], ["H", "1a", 0.7212, 0.4089, 0.0355], ["H", "1a", 0.7095, 0.8374, 0.3437], ["H", "1a", 0.8377, 0.9098, 0.7586], ["H", "1a", 0.849, 0.3566, 0.308], ["H", "1a", 0.8803, 0.147, 0.2315], ["C", "1a", 0.9028, 0.945, 0.5038], ["O", "1a", 0.0891, 0.5498, 0.508], ["O", "1a", 0.1004, 0.006, 0.4983], ["O", "1a", 0.1538, 0.5522, 0.8683], ["O", "1a", 0.1774, 0.8315, 0.2277], ["O", "1a", 0.2075, 0.2311, 0.83], ["O", "1a", 0.3368, 0.5085, 0.2762], ["O", "1a", 0.3587, 0.1808, 0.2499], ["O", "1a", 0.3689, 0.9094, 0.8763], ["O", "1a", 0.4209, 0.7248, 0.6188], ["O", "1a", 0.4538, 0.1919, 0.5977], ["O", "1a", 0.5838, 0.053, 0.0117], ["O", "1a", 0.6257, 0.5186, 0.9755], ["O", "1a", 0.6662, 0.3372, 0.7303], ["O", "1a", 0.7158, 0.733, 0.3225], ["O", "1a", 0.7636, 0.0273, 0.3957], ["O", "1a", 0.8265, 0.0106, 0.7854], ["O", "1a", 0.8462, 0.8053, 0.6168], ["O", "1a", 0.8751, 0.4059, 0.378], ["O", "1a", 0.9253, 0.2227, 0.1223], ["O", "1a", 0.9588, 0.687, 0.0968]], "relaxed_in": "r²SCAN+rVV10", "starting_structure": "a measured one from the Crystallography Open Database"}, "values": {"powder_d_pm_per_V": 0.26, "largest_d_with_pump_and_harmonic_polarised_alike_pm_per_V": 0.52, "light_polarised_for_that_d": "at θ = 90° from z and φ = 19° from x", "d_pm_per_V": {"d11": 0.42, "d13": -0.25, "d16": 0.18, "d23": -0.08, "d14": 0.07, "d31": -0.05, "d33": 0.04, "d32": 0.03, "d22": 0.01, "d12": 0.01}, "refractive_indices_for_light_polarised": {"at θ = 65° from z and φ = 101° from x": 1.56, "at θ = 29° from z and φ = −48° from x": 1.589, "at θ = 77° from z and φ = −163° from x": 1.592}, "miller_ratio_pm_per_V": 0.076}, "ground_state": {"method": "r²SCAN+rVV10", "program": "dft", "energy_above_hull_meV_per_atom": 0, "magnetic_order": "none"}, "run_times": {"this_property": ["r²SCAN DFPT Raman tensors and χ⁽²⁾ with their ground state (49 atoms, 12 k-points, 36-point k-mesh for the density and further k-points of its own for the field's response): 4.1 min on 16 vCPUs (Intel Xeon)."]}}